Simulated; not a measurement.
{"formula": "CuTa2O6", "space_group": "P4_2/mnm", "property": "magnetic ground state among collinear orders", "method": {"name": "r²SCAN", "program": "dft", "known_error": "On oxides and halides that come out as metals without a U in our tests, it told rightly whether a magnet has a net moment or is an antiferromagnet in 25 of 44, and gave moments to 32 of 38 that have no magnetic order."}, "notes": ["The moments are spins alone, and a site's is that within a sphere whose radius is about 0.4 of its atom's shortest bond.", "A label such as O1 counts that element's sites, in the structure's order.", "The values with spin–orbit coupling rest on a further run, with no atom moved and the spins started along c. All the others leave it out.", "A real form can lie above another if it is made at high pressure or temperature. DFT can also misrank two forms, as r²SCAN puts rutile above anatase, and hcp Co above bcc.", "Without a U, r²SCAN can turn an insulating oxide or halide with moments into a metal.", "r²SCAN can give a metal moments that are too large, or that the real one lacks, and can choose the wrong order."], "caution": "Some of these results are doubtful; see the notes after them.", "values": {"magnetic_order": "ferromagnetic", "kind_of_order_is_decided_in_this_method": false, "net_moment_μB_per_formula_unit": 1.0, "magnetisation_T": 0.11, "site_moments_μB": {"Cu": [0.75, 0.69], "O1": [0.07, 0.01], "O2": [0.07, 0.02]}, "spin_polarisation_at_fermi_level_percent": -100, "whole_band_gap_of_the_insulating_spin_eV": 2.86, "with_spin_orbit": {"sizes_of_spin_moments_μB": {"Cu": 0.72}, "net_spin_moment_μB_per_formula_unit": 1.0}, "without_it_on_the_same_k_points": {"sizes_of_spin_moments_μB": {"Cu": 0.72}, "net_spin_moment_μB_per_formula_unit": 1.0}, "list_of_orders_from_another_structure_or_filling": [{"order": "spins opposed in half of the Cu–Cu pairs at 4.72 Å and half at 5.67 Å", "energy_meV_per_magnetic_atom": -25}, {"order": "spins opposed in all of the Cu–Cu pairs at 4.72 Å and half at 5.67 Å", "energy_meV_per_magnetic_atom": -9.0}, {"order": "parallel spins", "energy_meV_per_magnetic_atom": 0}, {"order": "spins opposed in none of the Cu–Cu pairs at 4.72 Å and all at 5.67 Å", "energy_meV_per_magnetic_atom": 0.6}]}, "structure": {"cell": {"a": 4.735, "c": 9.131}, "sites": [["Cu", "2a", 0, 0, 0], ["Ta", "4e", 0, 0, 0.3317], ["O", "4f", 0.3098, 0.3098, 0], ["O", "8j", 0.2965, 0.2965, 0.3247]], "relaxed_in": "r²SCAN", "starting_structure": "a calculated one from the Materials Project"}, "ground_state": {"method": "r²SCAN", "program": "dft", "energy_above_hull_meV_per_atom": 40}, "notes_on_the_results": {"notes": ["By their coarse meshes of k-points, the list's energies can be several meV off.", "The polarisation is averaged over about 0.1 eV, and is negative since it favours the minority spin.", "Another structure of this formula, one from OQMD in space group Pmmm, lies 38 meV per atom below the crystal.", "The magnetic order is undecided, since the lowest states are too close to rank with confidence. One of them has opposed spins and no net moment, and the values are for another.", "This is the lowest state found from 12 collinear starts. The list's distances and energies, per Cu, are from rougher runs with fewer k-points, on the structure to which parallel spins first relaxed. With the two compared states relaxed and with the full k-points, the best other state of short period lies 5.7 meV per Cu higher. An order that turns over less often, as with two layers up and two down, lies closer to parallel spins, at +2.8 meV per Cu with the full k-points, but isn't counted as the best other state. The list leaves out further states, from +77 up.", "Parallel spins gain 40 meV per Cu by a distortion that changes the crystal's symmetry, to which an opposed order led, and the comparison allows for that.", "A distortion to a lower symmetry strains the crystal by up to 1.2% and shifts atoms by up to 0.06 Å, which is averaged out in the structure that is given. Before that averaging, half of Cu has 6 O (4 at 2.04 and 2 at 2.13 Å) and half has 6 O (2 at 2.02 and 4 at 2.17 Å).", "The list is from before parallel spins gained 40 meV per Cu, so its differences hold much of that gain, and aren't couplings of the spins.", "It is a half-metal, with its gap in the majority spin."]}}